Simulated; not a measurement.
{"formula": "Er7C2NI12", "space_group": "P-1", "property": "orbital make-up of the electronic states", "method": {"name": "r²SCAN+rVV10, with Löwdin's projections of the states", "program": "our DFT code", "known_error": "In our tests on 61 crystals, our DFT code and VASP agreed within 0.05 eV on a centre and 1 point on a share nine times in ten, but another choice of orbitals often changes a share by 10 to 60% of itself, and typically moves a centre by 0.1 eV, or by 0.3 for an early metal's d and 0.7 for a metal's p."}, "notes": ["Our DFT code projects the states on free atoms' orbitals, made orthogonal by Löwdin's method, and our own script averages over energy, so counts and shares are approximate.", "A shell's centre is the mean energy of the middle 80% of its filled states, over all its element's atoms, and its marks are the means around their 10% and 90% points. Its count includes its share of the bonds, so a formally empty shell has one too.", "What a shell has below the lowest energy that is counted, as in the 2s bands of N, O and F, is left out, so its count can be short.", "Energies are from the valence-band top, and states are counted down to −12 eV. A shell may have gaps between its marks, so its centre is a mean and needn't be a level. Weight in a distant band can pull a mark far out, and the centre too.", "The shares of the highest filled and the lowest empty state are means over any states that are degenerate with them. Those within 0.3 eV can differ, since a flatter band nearby can outweigh that state.", "The rest of the states lies in shells that aren't named, such as most elements' outer s, or in no orbital, as between the atoms. Most metals' empty p shells aren't projected on, so their neighbours' counts and shares take in part of that weight.", "The d shell of Er is wide enough to take in part of the neighbours' states, so its weight in the filled states can be too high.", "These states are calculated without spin–orbit coupling, which would split I 5p.", "The remaining notes are on the crystal's structure and ground state.", "Er is calculated as trivalent, with its 4f electrons held in the core, so their moment and levels are left out. Its PAW file is pslibrary's, regenerated with an added f projector that was set by agreement with VASP.", "The gap of a halide in r²SCAN+rVV10 is typically 25 to 35% too narrow, by our tests.", "The ground state's values with spin–orbit coupling are our DFT code's without it, plus the changes that VASP finds in r²SCAN, since our DFT code can't add it with our PAW files that hold 4f electrons in the core."], "values": {"filled_shells": {"Er 5d": {"electrons_per_atom": 1.7, "centre_eV": -2.63, "lower_mark_eV": -4.6, "upper_mark_eV": -0.2}, "C 2p": {"electrons_per_atom": 3.1, "centre_eV": -2.98, "lower_mark_eV": -5.4, "upper_mark_eV": -0.1}, "N 2p": {"electrons_per_atom": 4.0, "centre_eV": -2.73, "lower_mark_eV": -4.2, "upper_mark_eV": -1.5}, "I 5p": {"electrons_per_atom": 5.3, "centre_eV": -2.67, "lower_mark_eV": -4.0, "upper_mark_eV": -1.4}}, "shares_within_0.3_eV_of_the_valence_band_top_percent": {"Er 5d": 53, "C 2p": 34, "I 5p": 10, "N 2p": 1, "the rest": 2}, "shares_within_0.3_eV_of_the_conduction_band_bottom_percent": {"Er 5d": 88, "I 5p": 6, "N 2p": 1, "the rest": 4}, "shares_of_the_highest_filled_state_percent": {"Er 5d": 50, "C 2p": 36, "I 5p": 11, "N 2p": 1, "the rest": 2}, "shares_of_the_lowest_empty_state_percent": {"Er 5d": 89, "I 5p": 6, "N 2p": 1, "the rest": 4}}, "structure": {"cell": {"a": 9.636, "b": 10.258, "c": 16.567, "alpha": 101.33, "beta": 92.92, "gamma": 112.88}, "sites": [["Er", "2i", 0.0195, 0.4315, 0.1795], ["Er", "2i", 0.0502, 0.2519, 0.6912], ["Er", "2i", 0.1426, 0.4521, 0.9804], ["Er", "2i", 0.1617, 0.5426, 0.3861], ["Er", "2i", 0.2188, 0.7591, 0.15], ["Er", "2i", 0.3676, 0.8841, 0.3558], ["Er", "2i", 0.4385, 0.5681, 0.2355], ["C", "2i", 0.1347, 0.6799, 0.2838], ["C", "2i", 0.2569, 0.6374, 0.2656], ["N", "2i", 0.059, 0.5484, 0.0841], ["I", "2i", 0.0444, 0.1402, 0.8509], ["I", "2i", 0.0651, 0.7537, 0.6966], ["I", "2i", 0.1114, 0.3994, 0.5492], ["I", "2i", 0.1592, 0.0297, 0.4126], ["I", "2i", 0.207, 0.8263, 0.9692], ["I", "2i", 0.229, 0.2871, 0.1093], ["I", "2i", 0.2915, 0.5347, 0.8127], ["I", "2i", 0.3232, 0.1509, 0.6625], ["I", "2i", 0.3755, 0.8013, 0.52], ["I", "2i", 0.4084, 0.427, 0.3754], ["I", "2i", 0.4543, 0.0615, 0.2307], ["I", "2i", 0.476, 0.6826, 0.0747]], "relaxed_in": "r²SCAN+rVV10", "starting_structure": "a measured one from the Crystallography Open Database"}, "ground_state": {"method": "r²SCAN+rVV10", "program": "our DFT code", "energy_above_hull_meV_per_atom": 0, "magnetic_order_without_4f_moments": "none"}, "run_times": {"this_property": ["Our DFT code, r²SCAN+rVV10 single point with density of states (44 atoms, 3×3×3 k-mesh, 168-point k-mesh for the density of states): 9.9 min on 16 vCPUs (AMD EPYC)."]}}